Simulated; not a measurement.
{"formula": "Y4ZnAl", "space_group": "P4/mmm", "property": "magnetic ground state among collinear orders", "method": {"name": "r²SCAN", "program": "dft", "known_error": "On metals with no moment on V to Ni or in an f shell in our tests, it told rightly whether a magnet has a net moment or is an antiferromagnet in 4 of 7, gave moments to 7 of 18 that have no magnetic order, and made weak magnets' moments several times too large. Its competing phases and elements may have used any of our builds. Put on one zero, their energies agreed within 0.13 meV per atom in nine of ten, but about one magnetic run in fifty ended in another state."}, "notes": ["The moments are spins alone, and a site's is that within a sphere whose radius is about 0.4 of its atom's shortest bond.", "A label such as Y1 counts that element's sites, in the structure's order.", "r²SCAN can give a metal moments that are too large, or that the real one lacks, and can choose the wrong order."], "caution": "Some of these results are doubtful; see the notes after them.", "structure": {"cell": {"a": 3.59, "c": 12.433}, "sites": [["Y", "2g", 0, 0, 0.3519], ["Y", "2h", 0.5, 0.5, 0.1421], ["Zn", "1a", 0, 0, 0], ["Al", "1d", 0.5, 0.5, 0.5]], "relaxed_in": "r²SCAN", "starting_structure": "a calculated one from the Alexandria database"}, "values": {"magnetic_order": "antiferromagnetic", "kind_of_order_is_decided_in_this_method": true, "net_moment_μB_per_formula_unit": 0.0, "site_moments_μB": {"Y1": [0.1, -0.1], "Y2": [0.15, -0.15]}, "list_of_orders": [{"order": "the ground state's order (spins opposed in none of the Y2–Y2 pairs at 3.56 Å, half of the Y1–Y1 pairs at 3.60 Å, half of the Y2–Y2 pairs at 3.60 Å and all of the Y1–Y1 pairs at 3.70 Å)", "energy_meV_per_magnetic_atom": -12.0}, {"order": "spins opposed in none of the Y2–Y2 pairs at 3.56 Å, half of the Y1–Y1 pairs at 3.60 Å, half of the Y2–Y2 pairs at 3.60 Å and none of the Y1–Y1 pairs at 3.70 Å", "energy_meV_per_magnetic_atom": -6.5}, {"order": "spins opposed in all of the Y2–Y2 pairs at 3.56 Å, half of the Y1–Y1 pairs at 3.60 Å, half of the Y2–Y2 pairs at 3.60 Å and all of the Y1–Y1 pairs at 3.70 Å", "energy_meV_per_magnetic_atom": -5.5}, {"order": "parallel spins (0.2 μB on Y)", "energy_meV_per_magnetic_atom": 0}]}, "ground_state": {"method": "r²SCAN", "program": "dft", "energy_above_hull_meV_per_atom": 37}, "notes_on_the_results": {"notes": ["By their coarse meshes of k-points, the list's energies can be several meV off.", "Spins are parallel out to 3.53 Å, and opposed in half of the Y1–Y1 pairs at 3.59 Å and in half of the Y2–Y2 pairs at 3.59 Å. The spins form (102) layers 1.6 Å apart, two up and two down.", "This is the lowest state found from 19 collinear starts. The list's distances and energies, per Y, are from rougher runs with fewer k-points, on the structure relaxed from parallel spins. With the two compared states relaxed and with the full k-points, this state lies 12.4 meV per Y below parallel spins. The list leaves out further states, from −4.2 up."]}}